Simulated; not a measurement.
{"material": "monolayer TiS₃ on Ti(10-10)", "family": "contacts to monolayer semiconductors", "design": {"channel": "TiS3", "contact": "Ti", "face": "(10-10)"}, "system": "monolayer TiS₃ on Ti(10-10)", "channel": "TiS₃", "contact": "Ti", "contact_structure": "hcp", "contact_face": "(10-10)", "method": "One unstrained sheet on a slab of the contact, relaxed in r²SCAN+rVV10 by our DFT code, with 0.1 eV of Gaussian smearing, from a structure that the learned potential PET-MAD had chosen and relaxed. The free sheet's HSE06 band edges, with spin–orbit shifts from r²SCAN in VASP, are placed by the electrostatic potential at the sheet's innermost atoms. The values are the cells' weighted mean.", "check_against_measurements": {"summary": "Against published spectra of 18 monolayers on clean conductors (such as those of Bruix et al.), hole barriers were 0.20 eV off (root mean square, and 0.64 at worst), and the change from one channel to another 0.13 eV off, while three monolayer transistors' electron barriers (Xing et al. and Liu et al.) were 0.16 to 0.63 eV under the calculated ones. The change from one contact to another is much less sure: in those spectra it was 0.23 eV off, no better than predicting no change (0.20), and in devices, mostly of thicker flakes that were calculated as one sheet, it was 0.34 eV off against 0.42, a gain that rests on one laboratory's series, with only 5 of 14 large calculated changes measured at half their size or more. One more measured contact gave no result, as its relaxation didn't settle. A later comparison, with one spectrum each of MoSSe, WSSe, PtTe₂, phosphorene, arsenene and PbI₂ (such as that of Sakano et al.), was worse: their hole barriers were 0.38 eV off (0.73 for phosphorene), and a change of channel 0.41 eV, against 0.73 for predicting none. Beyond those, only the dichalcogenides of Mo and W, PtSe₂, InSe and GaSe were compared. The other properties, the metallic compounds and most of the other contacts weren't.", "properties": {"electron barrier": {"bar": "missed, with an error of 0.23 eV in a change of contact in spectra, against 0.20 for predicting no change, though it met the bar in devices and, over all the spectra, for a change of channel", "least_change_taken_as_resolved": "0.45 eV"}, "hole barrier": {"bar": "missed, with an error of 0.23 eV in a change of contact in spectra, against 0.20 for predicting no change, though it met the bar in devices and, over all the spectra, for a change of channel", "least_change_taken_as_resolved": "0.45 eV"}}, "failed": {"a barrier's change between two contacts, against spectra": "an error in a change of 0.23 eV, against a bar of 0.40 and 0.20 for predicting no change, though it beat that against devices"}}, "limits": "This is an ideal, clean and static contact to an undoped sheet, unlike a metal that is evaporated straight onto one. The free sheet's edges are moved rigidly, which leaves out the contact's screening of the gap and the mixing of their states. Barriers read from transistors can be far lower. Only pure Fe, Co and Ni have spin, and no charge density wave is looked for, though a contact's free top layer can relax into one. The sheet can shift one thin slab's work function by up to about 0.3 eV.", "caution": "Some of these results are doubtful; see the notes after them.", "definitions": "The electron barrier is the sheet's conduction edge less the Fermi level, and the hole barrier the Fermi level less its valence edge. The spacing is between the two facing planes of atoms. The work of separation parts the two without letting either relax.", "free_sheet": {"structure": "ZrSe₃ type", "lattice_A": [3.401, 5.006], "ionisation_energy_eV": 5.817, "electron_affinity_eV": 4.702}, "values": {"electron_barrier_eV": -0.065, "hole_barrier_eV": 1.18, "work_function_of_slab_underside_eV": 4.027, "vacuum_level_change_on_adding_sheet_eV": 0.764, "rigid_work_of_separation_J_per_m2": 8.521, "spacing_between_outer_planes_A": 1.152}, "cells": [{"contact_thickness": "8 planes", "contact_strains": [0.0436, 0.0039], "area_A2": 85.13, "weight": 0.5, "values": {"electron_barrier_eV": -0.066, "hole_barrier_eV": 1.181, "work_function_of_slab_underside_eV": 4.009, "vacuum_level_change_on_adding_sheet_eV": 0.781, "rigid_work_of_separation_J_per_m2": 8.528, "spacing_between_outer_planes_A": 1.152}, "largest_force_eV_per_A": 0.027, "structure_from_learned_potential": {"cell_A": [[3.401, 5.006, 0.0], [-10.203, 10.012, 0.0], [0.0, 0.0, 30.247]], "symbols": ["Ti", "Ti", "S", "S", "S", "S", "S", "S", "Ti", "Ti", "S", "S", "S", "S", "S", "S", "Ti", "Ti", "S", "S", "S", "S", "S", "S", "Ti", "Ti", "S", "S", "S", "S", "S", "S", "Ti", "Ti", "S", "S", "S", "S", "S", "S", "Ti", "Ti", "Ti", "Ti", "Ti", "Ti", "Ti", "Ti", "Ti", "Ti", "Ti", "Ti", "Ti", "Ti", "Ti", "Ti", "Ti", "Ti", "Ti", "Ti", "Ti", "Ti", "Ti", "Ti", "Ti", "Ti", "Ti", "Ti", "Ti", "Ti", "Ti", "Ti", "Ti", "Ti", "Ti", "Ti", "Ti", "Ti", "Ti", "Ti", "Ti", "Ti", "Ti", "Ti", "Ti", "Ti", "Ti", "Ti"], "positions_A": [[-7.474, 17.737, 21.774], [-5.952, 20.345, 19.278], [-10.613, 19.148, 17.712], [-5.673, 18.705, 23.163], [-7.612, 20.769, 17.446], [-5.786, 21.728, 23.247], [-7.56, 20.229, 20.992], [-5.93, 17.818, 19.801], [-4.031, 12.811, 21.373], [-2.12, 15.455, 18.906], [-5.528, 13.628, 15.975], [-2.417, 13.864, 22.955], [-4.852, 16.516, 17.099], [-2.342, 16.74, 22.846], [-4.046, 15.301, 20.4], [-2.217, 12.79, 19.675], [-4.069, 17.774, 21.467], [-2.629, 20.367, 18.952], [-4.496, 19.791, 17.522], [-2.304, 18.765, 22.925], [-5.055, 22.582, 15.938], [-2.267, 21.682, 23.06], [-4.106, 20.29, 20.81], [-2.412, 17.86, 19.561], [-0.694, 7.744, 21.713], [1.05, 10.19, 19.218], [-2.692, 8.724, 16.004], [0.998, 8.74, 23.239], [-1.008, 11.393, 15.987], [0.971, 11.806, 23.206], [-0.686, 10.318, 20.85], [1.063, 7.728, 19.93], [-0.669, 12.793, 21.612], [1.182, 15.231, 19.049], [-2.737, 14.366, 16.828], [0.991, 13.836, 23.136], [-0.378, 16.251, 17.42], [0.953, 16.841, 23.02], [-0.597, 15.277, 20.656], [1.047, 12.756, 19.814], [0.156, 0.841, 15.765], [2.224, 3.247, 15.587], [-2.451, 4.998, 15.824], [-6.436, 7.501, 15.44], [-0.704, 7.541, 15.757], [-4.52, 10.036, 15.317], [1.212, 5.823, 14.253], [-0.357, 3.459, 14.174], [-1.686, 9.973, 14.259], [-5.699, 12.4, 14.067], [-3.438, 7.481, 14.171], [-7.443, 10.297, 14.878], [2.551, 3.754, 12.816], [0.85, 1.252, 12.816], [-3.118, 3.754, 12.816], [-3.684, 11.264, 12.816], [-1.417, 6.258, 12.816], [-5.385, 8.76, 12.816], [-0.283, 3.754, 11.81], [1.417, 6.258, 11.81], [-2.551, 8.76, 11.81], [-6.519, 11.264, 11.81], [-4.251, 6.258, 11.81], [-8.219, 8.76, 11.81], [1.7, 2.503, 10.174], [0.0, 0.0, 10.174], [-0.567, 7.509, 10.174], [-4.535, 10.012, 10.174], [-2.267, 5.006, 10.174], [-6.235, 7.509, 10.174], [-1.134, 2.503, 9.344], [0.567, 5.006, 9.344], [-3.401, 7.509, 9.344], [-7.369, 10.012, 9.344], [-1.7, 10.012, 9.344], [-5.668, 12.515, 9.344], [0.85, 1.252, 7.776], [2.551, 3.754, 7.776], [-1.417, 6.258, 7.776], [-5.385, 8.76, 7.776], [-3.118, 3.754, 7.776], [-3.684, 11.264, 7.776], [1.417, 6.258, 7.0], [-0.283, 3.754, 7.0], [-4.251, 6.258, 7.0], [-8.219, 8.76, 7.0], [-2.551, 8.76, 7.0], [-6.519, 11.264, 7.0]]}, "structure_after_dft": {"cell_A": [[3.401, 5.006, 0.0], [-10.203, 10.012, 0.0], [0.0, 0.0, 30.247]], "symbols": ["Ti", "Ti", "S", "S", "S", "S", "S", "S", "Ti", "Ti", "S", "S", "S", "S", "S", "S", "Ti", "Ti", "S", "S", "S", "S", "S", "S", "Ti", "Ti", "S", "S", "S", "S", "S", "S", "Ti", "Ti", "S", "S", "S", "S", "S", "S", "Ti", "Ti", "Ti", "Ti", "Ti", "Ti", "Ti", "Ti", "Ti", "Ti", "Ti", "Ti", "Ti", "Ti", "Ti", "Ti", "Ti", "Ti", "Ti", "Ti", "Ti", "Ti", "Ti", "Ti", "Ti", "Ti", "Ti", "Ti", "Ti", "Ti", "Ti", "Ti", "Ti", "Ti", "Ti", "Ti", "Ti", "Ti", "Ti", "Ti", "Ti", "Ti", "Ti", "Ti", "Ti", "Ti", "Ti", "Ti"], "positions_A": [[-7.495, 17.829, 21.798], [-5.873, 20.365, 19.314], [-10.636, 19.217, 17.742], [-5.659, 18.815, 23.143], [-7.604, 20.818, 17.502], [-5.838, 21.818, 23.255], [-7.562, 20.309, 20.986], [-5.969, 17.902, 19.784], [-4.056, 12.871, 21.333], [-2.198, 15.544, 18.837], [-5.484, 13.753, 16.011], [-2.452, 13.927, 22.933], [-4.739, 16.628, 17.144], [-2.35, 16.824, 22.837], [-4.055, 15.372, 20.419], [-2.234, 12.837, 19.635], [-4.084, 17.86, 21.443], [-2.607, 20.489, 18.923], [-4.489, 20.037, 17.501], [-2.333, 18.851, 22.891], [-5.077, 22.72, 15.812], [-2.274, 21.788, 23.084], [-4.074, 20.41, 20.834], [-2.445, 17.953, 19.534], [-0.719, 7.833, 21.692], [1.02, 10.257, 19.219], [-2.689, 8.78, 16.006], [0.982, 8.836, 23.25], [-0.992, 11.437, 15.983], [0.938, 11.884, 23.187], [-0.718, 10.37, 20.838], [1.067, 7.8, 19.939], [-0.692, 12.86, 21.582], [1.148, 15.352, 18.983], [-2.735, 14.374, 16.81], [0.968, 13.919, 23.11], [-0.439, 16.352, 17.388], [0.916, 16.901, 22.988], [-0.642, 15.344, 20.588], [1.024, 12.81, 19.795], [0.239, 0.964, 15.763], [2.312, 3.39, 15.676], [-2.451, 5.042, 15.884], [-6.414, 7.53, 15.366], [-0.691, 7.58, 15.849], [-4.528, 10.103, 15.293], [1.294, 5.898, 14.238], [-0.176, 3.523, 14.217], [-1.672, 9.997, 14.256], [-5.678, 12.529, 14.083], [-3.416, 7.514, 14.183], [-7.404, 10.4, 14.848], [2.551, 3.754, 12.831], [0.85, 1.252, 12.831], [-3.118, 3.754, 12.831], [-3.684, 11.264, 12.831], [-1.417, 6.258, 12.831], [-5.385, 8.76, 12.831], [-0.283, 3.754, 11.809], [1.417, 6.258, 11.809], [-2.551, 8.76, 11.809], [-6.519, 11.264, 11.809], [-4.251, 6.258, 11.809], [-8.219, 8.76, 11.809], [1.7, 2.503, 10.228], [0.0, 0.0, 10.228], [-0.567, 7.509, 10.228], [-4.535, 10.012, 10.228], [-2.267, 5.006, 10.228], [-6.235, 7.509, 10.228], [-1.134, 2.503, 9.341], [0.567, 5.006, 9.341], [-3.401, 7.509, 9.341], [-7.369, 10.012, 9.341], [-1.7, 10.012, 9.341], [-5.668, 12.515, 9.341], [0.85, 1.252, 7.78], [2.551, 3.754, 7.78], [-1.417, 6.258, 7.78], [-5.385, 8.76, 7.78], [-3.118, 3.754, 7.78], [-3.684, 11.264, 7.78], [1.417, 6.258, 6.978], [-0.283, 3.754, 6.978], [-4.251, 6.258, 6.978], [-8.219, 8.76, 6.978], [-2.551, 8.76, 6.978], [-6.519, 11.264, 6.978]]}}, {"contact_thickness": "10 planes", "contact_strains": [0.0436, 0.0039], "area_A2": 85.13, "weight": 0.5, "values": {"electron_barrier_eV": -0.065, "hole_barrier_eV": 1.18, "work_function_of_slab_underside_eV": 4.045, "vacuum_level_change_on_adding_sheet_eV": 0.746, "rigid_work_of_separation_J_per_m2": 8.514, "spacing_between_outer_planes_A": 1.153}, "largest_force_eV_per_A": 0.03, "structure_from_learned_potential": {"cell_A": [[3.401, 5.006, 0.0], [-10.203, 10.012, 0.0], [0.0, 0.0, 32.708]], "symbols": ["Ti", "Ti", "S", "S", "S", "S", "S", "S", "Ti", "Ti", "S", "S", "S", "S", "S", "S", "Ti", "Ti", "S", "S", "S", "S", "S", "S", "Ti", "Ti", "S", "S", "S", "S", "S", "S", "Ti", "Ti", "S", "S", "S", "S", "S", "S", "Ti", "Ti", "Ti", "Ti", "Ti", "Ti", "Ti", "Ti", "Ti", "Ti", "Ti", "Ti", "Ti", "Ti", "Ti", "Ti", "Ti", "Ti", "Ti", "Ti", "Ti", "Ti", "Ti", "Ti", "Ti", "Ti", "Ti", "Ti", "Ti", "Ti", "Ti", "Ti", "Ti", "Ti", "Ti", "Ti", "Ti", "Ti", "Ti", "Ti", "Ti", "Ti", "Ti", "Ti", "Ti", "Ti", "Ti", "Ti", "Ti", "Ti", "Ti", "Ti", "Ti", "Ti", "Ti", "Ti", "Ti", "Ti", "Ti", "Ti"], "positions_A": [[-7.551, 17.763, 24.248], [-5.987, 20.376, 21.759], [-10.583, 19.145, 20.161], [-5.753, 18.739, 25.625], [-7.637, 20.814, 19.912], [-5.878, 21.762, 25.708], [-7.626, 20.261, 23.448], [-6.003, 17.866, 22.258], [-4.107, 12.852, 23.764], [-2.249, 15.512, 21.273], [-5.571, 13.743, 18.433], [-2.467, 13.895, 25.331], [-4.801, 16.592, 19.593], [-2.389, 16.764, 25.25], [-4.097, 15.34, 22.85], [-2.312, 12.833, 22.038], [-4.134, 17.82, 23.92], [-2.672, 20.444, 21.412], [-4.545, 19.932, 19.977], [-2.363, 18.79, 25.363], [-5.086, 22.668, 18.323], [-2.316, 21.717, 25.515], [-4.15, 20.333, 23.279], [-2.506, 17.92, 21.994], [-0.778, 7.756, 24.132], [1.009, 10.242, 21.658], [-2.711, 8.793, 18.524], [0.891, 8.772, 25.676], [-1.027, 11.423, 18.52], [0.847, 11.842, 25.594], [-0.799, 10.366, 23.192], [1.004, 7.753, 22.399], [-0.75, 12.826, 23.963], [1.128, 15.3, 21.29], [-2.758, 14.375, 19.22], [0.903, 13.872, 25.505], [-0.518, 16.367, 19.797], [0.871, 16.868, 25.377], [-0.651, 15.31, 22.96], [0.996, 12.789, 22.202], [0.181, 0.961, 18.278], [2.236, 3.34, 18.089], [-2.454, 5.044, 18.265], [-6.414, 7.527, 17.825], [-0.731, 7.574, 18.226], [-4.535, 10.08, 17.732], [1.25, 5.869, 16.702], [-0.241, 3.489, 16.645], [-1.676, 9.994, 16.749], [-5.685, 12.458, 16.544], [-3.429, 7.503, 16.696], [-7.454, 10.36, 17.332], [2.551, 3.754, 15.275], [0.85, 1.252, 15.275], [-3.118, 3.754, 15.275], [-3.684, 11.264, 15.275], [-1.417, 6.258, 15.275], [-5.385, 8.76, 15.275], [-0.283, 3.754, 14.279], [1.417, 6.258, 14.279], [-2.551, 8.76, 14.279], [-6.519, 11.264, 14.279], [-4.251, 6.258, 14.279], [-8.219, 8.76, 14.279], [1.7, 2.503, 12.665], [0.0, 0.0, 12.665], [-0.567, 7.509, 12.665], [-4.535, 10.012, 12.665], [-2.267, 5.006, 12.665], [-6.235, 7.509, 12.665], [-1.134, 2.503, 11.835], [0.567, 5.006, 11.835], [-3.401, 7.509, 11.835], [-7.369, 10.012, 11.835], [-1.7, 10.012, 11.835], [-5.668, 12.515, 11.835], [0.85, 1.252, 10.115], [2.551, 3.754, 10.115], [-1.417, 6.258, 10.115], [-5.385, 8.76, 10.115], [-3.118, 3.754, 10.115], [-3.684, 11.264, 10.115], [1.417, 6.258, 9.349], [-0.283, 3.754, 9.349], [-4.251, 6.258, 9.349], [-8.219, 8.76, 9.349], [-2.551, 8.76, 9.349], [-6.519, 11.264, 9.349], [0.0, 0.0, 7.748], [1.7, 2.503, 7.748], [-2.267, 5.006, 7.748], [-6.235, 7.509, 7.748], [-0.567, 7.509, 7.748], [-4.535, 10.012, 7.748], [0.567, 5.006, 7.0], [-1.134, 2.503, 7.0], [-1.7, 10.012, 7.0], [-5.668, 12.515, 7.0], [-3.401, 7.509, 7.0], [-7.369, 10.012, 7.0]]}, "structure_after_dft": {"cell_A": [[3.401, 5.006, 0.0], [-10.203, 10.012, 0.0], [0.0, 0.0, 32.708]], "symbols": ["Ti", "Ti", "S", "S", "S", "S", "S", "S", "Ti", "Ti", "S", "S", "S", "S", "S", "S", "Ti", "Ti", "S", "S", "S", "S", "S", "S", "Ti", "Ti", "S", "S", "S", "S", "S", "S", "Ti", "Ti", "S", "S", "S", "S", "S", "S", "Ti", "Ti", "Ti", "Ti", "Ti", "Ti", "Ti", "Ti", "Ti", "Ti", "Ti", "Ti", "Ti", "Ti", "Ti", "Ti", "Ti", "Ti", "Ti", "Ti", "Ti", "Ti", "Ti", "Ti", "Ti", "Ti", "Ti", "Ti", "Ti", "Ti", "Ti", "Ti", "Ti", "Ti", "Ti", "Ti", "Ti", "Ti", "Ti", "Ti", "Ti", "Ti", "Ti", "Ti", "Ti", "Ti", "Ti", "Ti", "Ti", "Ti", "Ti", "Ti", "Ti", "Ti", "Ti", "Ti", "Ti", "Ti", "Ti", "Ti"], "positions_A": [[-7.502, 17.846, 24.249], [-5.874, 20.374, 21.762], [-10.629, 19.216, 20.189], [-5.666, 18.832, 25.594], [-7.604, 20.826, 19.949], [-5.85, 21.839, 25.703], [-7.566, 20.324, 23.432], [-5.974, 17.917, 22.234], [-4.064, 12.885, 23.778], [-2.216, 15.552, 21.281], [-5.486, 13.766, 18.462], [-2.458, 13.941, 25.377], [-4.731, 16.64, 19.597], [-2.355, 16.837, 25.285], [-4.063, 15.386, 22.872], [-2.247, 12.852, 22.076], [-4.09, 17.876, 23.895], [-2.612, 20.504, 21.375], [-4.49, 20.052, 19.95], [-2.339, 18.864, 25.342], [-5.073, 22.731, 18.257], [-2.282, 21.804, 25.537], [-4.079, 20.425, 23.286], [-2.454, 17.966, 21.985], [-0.727, 7.851, 24.134], [1.018, 10.266, 21.666], [-2.687, 8.786, 18.468], [0.972, 8.857, 25.695], [-0.994, 11.444, 18.446], [0.928, 11.901, 25.626], [-0.729, 10.384, 23.274], [1.065, 7.814, 22.388], [-0.701, 12.876, 24.02], [1.139, 15.354, 21.412], [-2.737, 14.38, 19.252], [0.958, 13.936, 25.549], [-0.454, 16.364, 19.832], [0.911, 16.914, 25.429], [-0.648, 15.358, 23.026], [1.017, 12.822, 22.234], [0.248, 0.971, 18.217], [2.315, 3.402, 18.126], [-2.451, 5.051, 18.336], [-6.412, 7.533, 17.813], [-0.689, 7.585, 18.293], [-4.526, 10.105, 17.738], [1.303, 5.914, 16.682], [-0.175, 3.545, 16.665], [-1.671, 10.002, 16.714], [-5.672, 12.535, 16.536], [-3.418, 7.519, 16.642], [-7.404, 10.399, 17.284], [2.551, 3.754, 15.282], [0.85, 1.252, 15.282], [-3.118, 3.754, 15.282], [-3.684, 11.264, 15.282], [-1.417, 6.258, 15.282], [-5.385, 8.76, 15.282], [-0.283, 3.754, 14.275], [1.417, 6.258, 14.275], [-2.551, 8.76, 14.275], [-6.519, 11.264, 14.275], [-4.251, 6.258, 14.275], [-8.219, 8.76, 14.275], [1.7, 2.503, 12.672], [0.0, 0.0, 12.672], [-0.567, 7.509, 12.672], [-4.535, 10.012, 12.672], [-2.267, 5.006, 12.672], [-6.235, 7.509, 12.672], [-1.134, 2.503, 11.826], [0.567, 5.006, 11.826], [-3.401, 7.509, 11.826], [-7.369, 10.012, 11.826], [-1.7, 10.012, 11.826], [-5.668, 12.515, 11.826], [0.85, 1.252, 10.144], [2.551, 3.754, 10.144], [-1.417, 6.258, 10.144], [-5.385, 8.76, 10.144], [-3.118, 3.754, 10.144], [-3.684, 11.264, 10.144], [1.417, 6.258, 9.341], [-0.283, 3.754, 9.341], [-4.251, 6.258, 9.341], [-8.219, 8.76, 9.341], [-2.551, 8.76, 9.341], [-6.519, 11.264, 9.341], [0.0, 0.0, 7.718], [1.7, 2.503, 7.718], [-2.267, 5.006, 7.718], [-6.235, 7.509, 7.718], [-0.567, 7.509, 7.718], [-4.535, 10.012, 7.718], [0.567, 5.006, 6.957], [-1.134, 2.503, 6.957], [-1.7, 10.012, 6.957], [-5.668, 12.515, 6.957], [-3.401, 7.509, 6.957], [-7.369, 10.012, 6.957]]}}], "notes_on_the_results": {"notes": ["in the first cell, the contact's top atoms have rearranged, by up to 0.94 Å over the learned potential's relaxation and DFT's, while the slab's underside was held flat, so the barriers and the step in the vacuum level include any change that this makes in the contact", "in the first cell, the atoms of the sheet's lowest plane lie from 0.17 to 2.10 Å over the contact's top plane, and the barriers are means over places that differ by up to 0.21 eV", "in the second cell, the contact's top atoms have rearranged, by up to 0.94 Å over the learned potential's relaxation and DFT's, while the slab's underside was held flat, so the barriers and the step in the vacuum level include any change that this makes in the contact", "in the second cell, the atoms of the sheet's lowest plane lie from 0.17 to 2.10 Å over the contact's top plane, and the barriers are means over places that differ by up to 0.20 eV", "in the slab's own method the sheet's conduction edge lies at −0.44 eV from the Fermi level, so with 0.1 eV of smearing electrons enter that band and hold the Fermi level there; the electron barrier uses HSE06's edge with its spin–orbit shift, which lies at +0.37 eV from that one", "a bond in the sheet has changed by over 10%, so the barriers only say where the free sheet's edges would lie"]}, "run_times": ["starting structure from the learned potential PET-MAD, 2 runs (88 to 100 atoms): 118 to 128 s each on 16 vCPUs (AMD EPYC).", "r²SCAN+rVV10 relaxation in our DFT code (88 atoms): 1,773 s on 16 vCPUs (Intel Xeon).", "r²SCAN+rVV10 single point in our DFT code, 2 runs (88 to 100 atoms): 176 to 241 s each on 60 vCPUs (AMD EPYC).", "r²SCAN+rVV10 single points on the whole and its two parts in our DFT code (88 atoms): 372 s on 16 vCPUs (AMD EPYC).", "r²SCAN+rVV10 relaxation in our DFT code (100 atoms): 532 s on 60 vCPUs (AMD EPYC).", "r²SCAN+rVV10 single points on the whole and its two parts in our DFT code (100 atoms): 301 s on 60 vCPUs (AMD EPYC)."]}